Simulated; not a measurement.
{"formula": "Na3InV2O8", "space_group": "C2/m", "property": "orbital make-up of the electronic states", "method": {"name": "r²SCAN, with Löwdin's projections of the states", "program": "our DFT code", "known_error": "In our tests on 61 crystals, our DFT code and VASP agreed within 0.05 eV on a centre and 1 point on a share nine times in ten, but another choice of orbitals often changes a share by 10 to 60% of itself, and typically moves a centre by 0.1 eV, or by 0.3 for an early metal's d and 0.7 for a metal's p."}, "notes": ["Our DFT code projects the states on free atoms' orbitals, made orthogonal by Löwdin's method, and our own script averages over energy, so counts and shares are approximate.", "A shell's centre is the mean energy of the middle 80% of its filled states, over all its element's atoms, and its marks are the means around their 10% and 90% points. Its count includes its share of the bonds, so a formally empty shell has one too.", "What a shell has below the lowest energy that is counted, as in the 2s bands of N, O and F, is left out, so its count can be short.", "Energies are from the valence-band top, and states are counted down to −12 eV, or −17 for In 5s. A shell may have gaps between its marks, so its centre is a mean and needn't be a level. Weight in a distant band can pull a mark far out, and the centre too.", "The shares of the highest filled and the lowest empty state are means over any states that are degenerate with them. Those within 0.3 eV can differ, since a flatter band nearby can outweigh that state.", "The rest of the states lies in shells that aren't named, such as most elements' outer s, or in no orbital, as between the atoms. Most metals' empty p shells aren't projected on, so their neighbours' counts and shares take in part of that weight.", "These states are calculated without spin–orbit coupling, which would split In 5p.", "The remaining notes are on the crystal's structure and ground state.", "In a chromate or an alkali metal's vanadate, the gap in r²SCAN can be too wide, as four were by 15 to 23% in our tests."], "structure": {"cell": {"a": 9.058, "b": 5.784, "c": 7.067, "beta": 90.81}, "sites": [["Na", "2a", 0, 0, 0], ["Na", "4i", 0.3149, 0, 0.7691], ["In", "2c", 0, 0, 0.5], ["V", "4i", 0.3515, 0, 0.2731], ["O", "4i", 0.2344, 0, 0.4599], ["O", "4i", 0.2515, 0, 0.0755], ["O", "8j", 0.0352, 0.2558, 0.7218]], "relaxed_in": "r²SCAN", "starting_structure": "a calculated one, made by putting other elements into a structure from the Materials Project or the Crystallography Open Database and relaxing it with the learned potential PET-OMat"}, "values": {"filled_shells": {"In 5s": {"electrons_per_atom": 0.5, "centre_eV": -5.01, "lower_mark_eV": -5.1, "upper_mark_eV": -3.5}, "In 5p": {"electrons_per_atom": 0.7, "centre_eV": -3.43, "lower_mark_eV": -3.9, "upper_mark_eV": -1.6}, "V 3d": {"electrons_per_atom": 3.0, "centre_eV": -2.89, "lower_mark_eV": -3.9, "upper_mark_eV": -2.0}, "O 2p": {"electrons_per_atom": 4.9, "centre_eV": -1.85, "lower_mark_eV": -3.6, "upper_mark_eV": -0.5}}, "shares_within_0.3_eV_of_the_valence_band_top_percent": {"O 2p": 98, "V 3d": 1, "the rest": 1}, "shares_within_0.3_eV_of_the_conduction_band_bottom_percent": {"V 3d": 64, "O 2p": 19, "In 5s": 9, "In 5p": 1, "the rest": 6}, "shares_of_the_highest_filled_state_percent": {"O 2p": 98, "V 3d": 1, "the rest": 1}, "shares_of_the_lowest_empty_state_percent": {"V 3d": 65, "O 2p": 16, "In 5s": 12, "In 5p": 2, "the rest": 5}}, "ground_state": {"method": "r²SCAN", "program": "our DFT code", "energy_above_hull_meV_per_atom": 0, "magnetic_order": "none"}, "run_times": {"this_property": ["Our DFT code, r²SCAN single point with density of states (14 atoms, 100 k-points, 1,152-point k-mesh for the density of states): 41 s on 16 vCPUs (Intel Xeon)."]}}